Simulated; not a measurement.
{"formula": "Lu", "space_group": "P6_3/mmc", "property": "optical response and colour of a metal", "method": {"name": "r²SCAN", "program": "dft", "known_error": "In our tests on 21 metals, its reflectance near 633 nm missed the measured one by 4 percentage points in the median, but by 19 to 28 in copper, TiN and AuAl₂, and in an earlier test by 38 in VN."}, "notes": ["The spectrum is that of independent particles, without local fields or spin–orbit coupling. The free electrons' damping isn't calculated, but taken as 0.1 eV. The transitions between bands are smeared by 0.1 eV, and their lifetimes, which would smooth peaks and dips, are left out.", "A reflectance is a flat surface's at normal incidence, and the colour is that of its mirror reflection in daylight. They and ε are means over polarisations. The film is free-standing and has that mean ε, and the sunlight is AM1.5G. The sphere is far smaller than the wavelength, and a value for a range is a mean over photon energy.", "These are the figures of the magnetic order that is given, and can change much with that order. The plasma energy and colour can be far off if the moments are false.", "The lowest plasmon is taken as the first energy at which ε₁ rises through zero with an ε₂ under 2, or under 5 if that zero is sharp. The strongest peak of energy loss can lie far higher. Over 8 eV ε₁ often grazes zero, so the plasmon can be many eV wide, and another zero could have counted. Its energy hasn't been tested against measurement.", "The remaining notes are on the crystal's structure and ground state.", "r²SCAN can give a metal moments that are too large, or that the real one lacks, and can choose the wrong order."], "values": {"unscreened_plasma_energy_of_free_electrons_eV": 3.62, "least_unscreened_plasma_energy_over_polarisations_eV": 3.35, "polarisation_of_plasmon_and_onset": "along c", "lowest_plasmon_eV": 13.21, "interband_onset_eV": null, "reflectance_percent": {"450 nm": 54, "550 nm": 51, "633 nm": 48, "650 nm": 48}, "permittivity_at_633_nm": {"ε1": 3.6, "ε2": 17}, "interband_ε2": {"0.5 eV": 23, "0.75 eV": 21, "1 eV": 17, "1.25 eV": 20, "1.5 eV": 19, "2 eV": 17, "3 eV": 13, "5 eV": 3.0}, "colour_CIELAB": {"L*": 77, "a*": -2, "b*": -3, "C*": 4}, "sunlight_absorbed_by_an_opaque_piece_percent": 48, "daylight_through_a_10_nm_film_percent": 24, "width_of_hyperbolic_range_eV": 0.0, "absorption_of_a_small_sphere_in_water_um2_per_um3": {"400 to 700 nm": 16, "700 to 1350 nm": 6.3}, "mean_interband_ε2_from_800_to_2500_nm": 20}, "structure": {"cell": {"a": 3.475, "c": 5.603}, "sites": [["Lu", "2c", "1/3", "2/3", 0.25]], "relaxed_in": "r²SCAN", "starting_structure": "a measured one from the Crystallography Open Database"}, "ground_state": {"method": "r²SCAN", "program": "dft", "energy_above_hull_meV_per_atom": 0, "magnetic_order": "ferromagnetic"}, "notes_on_the_results": {"notes": ["The free electrons' plasma energy is 3.62 eV (3.3 across c and 4.1 along c). The plasmon is given for light polarised along c, where the crystal conducts best. That polarisation's ε₁ first rises through zero at 0.82 eV, but with an ε₂ of 15 that is too damped to count as a plasmon. The lowest zero that is sharp, or has little loss, is the plasmon at 13.21 eV.", "Up to 8 eV, the mean ε₂ of the transitions between bands has local peaks of 24 at 0.6 eV, 20 at 1.2 eV and 5.0 at 6.2 eV. For light polarised along c, the ε₂ of the transitions between bands is already over 1 at 0.3 eV, the lowest energy that is looked at, so no onset is given. A clear window, in which it stays under 1 just above the plasmon, is looked for only where the plasmon lies under 5 eV.", "At 633 nm, depending on the polarisation, it reflects 50% across c and 45% along c, a contrast of 5 points.", "Between 0.5 and 5 eV, a small sphere of it in water absorbs with its most prominent peak at 4.33 eV, where its cross-section for each volume is 121 μm² per μm³ and ε is −3.0 + 3.8i for the polarisation that absorbs most. The sphere's plasmon needs ε₁ near −3.5 and a small ε₂.", "From 5.01 eV to 5.58 eV, ε₁ is negative for one polarisation and positive for another, and that is the widest of several such stretches. But to count as hyperbolic it has to be larger in size than ε₂ in both, and no such range is 0.05 eV wide. Within that stretch it comes nearest at 5.18 eV, where ε is 0.44 + 3.2i across c and −0.43 + 3.2i along c."]}, "run_times": {"this_property": ["r²SCAN single point with independent-particle optics (2 atoms, 4,332 k-points, 27 empty bands, spin-polarised): 7.4 min on 4 vCPUs (AMD EPYC)."]}}